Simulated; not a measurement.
{"formula": "Ba3Mg2Cu2Sb4", "space_group": "P-3m1", "property": "lattice thermal conductivity", "of": {"temperature_K": 600}, "method": {"name": "the phonons' Boltzmann equation with three-phonon, four-phonon and isotope scattering, and wave-like tunnelling between branches, on forces from r²SCAN+rVV10", "program": "The DFT code, phono3py 4.13 and FourPhonon 1.3, with our own scripts for the force constants", "known_error": "In our tests near 300 K, some in PBEsol, crystals that were too anharmonic for this method or had imaginary modes came out at 0.3 to 4 times the measured value."}, "notes": ["The crystal is taken as perfectly ordered, and any mixing of its elements on one kind of site, as in a solid solution, would usually lower the conductivity, and greatly if their masses differ widely.", "An element's sites are numbered in the order in which the structure lists them.", "Wavevectors q are in the reciprocal axes of the conventional cell.", "The values leave out spin–orbit coupling.", "The remaining notes are on the crystal's structure and ground state.", "With spin–orbit coupling a gap in r²SCAN+rVV10 is usually too narrow, so it needn't be nearer the real one than the gap without."], "caution": "Some of these results are doubtful; see the notes after them.", "structure": {"cell": {"a": 4.66, "c": 17.629}, "sites": [["Ba", "1a", 0, 0, 0], ["Ba", "2c", 0, 0, 0.2658], ["Mg", "2d", "1/3", "2/3", 0.4435], ["Cu", "2d", "1/3", "2/3", 0.8667], ["Sb", "2d", "1/3", "2/3", 0.1328], ["Sb", "2d", "1/3", "2/3", 0.6082]], "relaxed_in": "r²SCAN+rVV10", "starting_structure": "a calculated one, made by putting other elements into a structure from the Materials Project or the Crystallography Open Database and relaxing it with the learned potential PET-OMat"}, "values": {"conductivity_W_per_m_K": null}, "ground_state": {"method": "r²SCAN+rVV10", "program": "dft", "energy_above_hull_meV_per_atom": 8, "magnetic_order": "none"}, "notes_on_the_results": {"notes": ["The conductivity isn't settled, since in displacements as large as thermal motion's at 600 K the cubic forces are 30.0% of the harmonic ones, and we trust force constants of the lattice at rest only up to 30%. Its phonons' widths are on average 3.0% of their frequencies. The fitted force constants give no imaginary phonon.", "The solution itself came to 1.62 W/(m K), as a mean over directions. That and the figures below may be far off, and count as no values. In our tests, crystals that were too anharmonic mostly came out at 0.4 to 0.9 times their measured conductivities, but CuI at 4 times. The force constants were fitted to the forces in 92 randomly displaced supercells, with Born charges found by perturbation theory with r²SCAN.", "By direction, the solution came to 1.71 W/(m K) in the plane of a and b, and 1.46 along c.", "The heat capacity is 1.36 MJ/(m³ K). In displacements as large as classical thermal motion's, the cubic forces are 30% of the harmonic ones. The strongest bonds set that figure, which says little of a loosely held atom. Over all the modes, most of which carry little heat, the phonons' widths are on average 3.0% of their frequencies, and would be 1.8% without four-phonon scattering. Four-phonon collisions make 13% of the scattering of those that carry the heat.", "Half of the heat is carried by phonons below 49 cm⁻¹, and nine tenths below 95, in a spectrum that reaches 277 and whose widest gap runs from 156 to 198. Half is carried by free paths of over 11 nm, in modes that hold 2.1% of the heat capacity. Half is carried by phonons that are faster than 1.9 km/s, and half by those that live longer than 6.0 ps. These medians follow whichever modes still carry the heat, so more scattering can raise them.", "By frequency, in steps of 20 cm⁻¹ from zero, the shares of the heat are 12, 28, 24, 18, 9 and 5%, with 4% above 120. By branch, counted from the lowest at each wavevector, the first 6 carry 18, 15, 18, 8, 7 and 5%, and the other 27 together 29%.", "These are the 8 modes with the largest shares of the heat on this mesh of 675 wavevectors, each with its number of equivalent wavevectors, its frequency, speed and lifetime, and their joint share: branch 3 at q = (1/15, 0, 0), ×6, 22 cm⁻¹, 4.0 km/s, 30 ps, 6.1%; branch 1 at q = (1/15, 0, 0), ×6, 13 cm⁻¹, 2.3 km/s, 52 ps, 3.5%; branch 3 at q = (0, 0, 1/3), ×2, 23 cm⁻¹, 3.6 km/s, 45 ps, 3.4%; branch 2 at q = (1/15, 0, 1/3), ×6, 19 cm⁻¹, 2.2 km/s, 42 ps, 2.5%; branch 1 at q = (0, 1/15, 1/3), ×6, 19 cm⁻¹, 2.1 km/s, 43 ps, 2.5%; branch 5 at q = (1/15, 1/15, 1/3), ×12, 45 cm⁻¹, 3.6 km/s, 6.5 ps, 1.6%; branch 2 at q = (1/15, 0, 0), ×6, 13 cm⁻¹, 2.4 km/s, 21 ps, 1.6%; branch 4 at q = (1/15, 0, 1/3), ×6, 34 cm⁻¹, 3.7 km/s, 8.2 ps, 1.4%. The modes nearest Γ also stand for the longer waves that the mesh misses, so their shares, and those of the lowest frequencies, depend on the mesh.", "It would be 18% higher without four-phonon scattering, 1% higher with one isotope of each element, and 1% lower by relaxation times, which treat every collision as resisting the flow. Tunnelling between modes gives 10% of it, or 0.16 W/(m K), which is left out of the shares of the heat above. Our own correction for the longest sound waves, which phono3py's mesh samples poorly, gives 10% of the conductivity. In grains of 100 nm, whose walls scatter every phonon, it is 1.32 W/(m K), or 81% as much. That includes 0.16 W/(m K) of tunnelling, which was calculated again with the walls' scattering added to the modes' widths. Of the heat in those grains, tunnelling aside, half is carried below 56 cm⁻¹ and nine tenths below 102, and the lowest three branches carry 43%. With tunnelling, the conductivity within such a grain is 1.41 W/(m K) along a, 1.41 along b and 1.15 along c. Tunnelling isn't calculated again for the mean values without four-phonon scattering and with one isotope of each element, but is held at 0.16 W/(m K).", "By the fitted force constants, the lowest optical mode at Γ is 41 cm⁻¹, moving the atoms mostly perpendicular to c, with 44% of its kinetic energy on Ba (44% on Ba2), 40% on Sb (23% on Sb1 and 17% on Sb2) and 14% on Cu; and the lowest mode of the waves that double the cell, at A, is 23 cm⁻¹, moving the atoms mostly perpendicular to c, with 43% of its kinetic energy on Ba (23% on Ba1 and 19% on Ba2), 38% on Sb (34% on Sb1) and 19% on Cu. Under 40 cm⁻¹ the fit can be off by tens of cm⁻¹, and can hide a weak instability. A mode can be low because its atoms are heavy, so these shares needn't show which atom is held most loosely.", "A separate calculation of its harmonic spectrum, by frozen waves, found no imaginary mode at its own wavevectors.", "The remaining notes are on the crystal's structure and ground state.", "In r²SCAN+rVV10, a gap as narrow as this crystal's is often half the real one, or less."]}, "run_times": {"this_property": ["Drawing of randomly displaced supercells: 1 s on 4 vCPUs (AMD EPYC).", "r²SCAN+rVV10 single point, 96 runs: from 14 s (33 atoms, 24 k-points) to 94 s (55 atoms, 32 k-points) on 16 vCPUs, summing to 69 min.", "r²SCAN DFPT permittivity and Born charges with their ground state (11 atoms, 98 k-points, 784-point k-mesh for the density and further k-points of its own for the field's response): 3.0 min on 16 vCPUs (AMD EPYC).", "phono3py and FourPhonon, phonon Boltzmann transport with three-phonon scattering and randomly sampled four-phonon processes, after a fit of force constants to given forces (11 atoms, 675 three-phonon q-points): 3.1 min on 16 vCPUs (Intel Xeon).", "Together these used 20 vCPU-hours."]}}